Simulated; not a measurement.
{"formula": "Lu3Ga5O12", "space_group": "Ia-3d", "property": "vacancy", "of": {"defect": "Ga vacancy", "site": ["Ga", "24d", 0.375, 0, 0.25], "charge": 0}, "method": {"name": "r²SCAN supercell, relaxed in a fixed cell", "program": "dft", "known_error": "In 25 pure metals the vacancy's energy was 0.3 eV from the measured one on average and up to 1.1 eV off, and five vacancies other than O's in compounds with a gap were 0.2 to 1.1 eV too low; no alloy or metallic compound was checked, and of magnetic compounds only two oxides, whose O vacancies were 0.3 and 0.9 eV too high."}, "notes": ["It is in a supercell of 80 atoms that repeats every 10.5 Å.", "In the compound the chemical potential of Ga is at most its element's, and wherever it is lower, the vacancy costs less by as much.", "Only the neutral defect was calculated, though in a crystal with a gap a charged one may cost less.", "An element's sites are numbered in the order in which the structure lists them.", "The remaining notes are on the crystal's structure and ground state.", "The gap in r²SCAN is typically 20 to 30% too narrow, by our tests."], "values": {"formation_energy_with_its_atom_put_in_its_element_eV": 8.87, "the_same_with_no_atom_moved_eV": 9.83, "element_as": "α-Ga (space group Cmce)", "change_of_net_moment_muB": 1.0}, "structure": {"cell": {"a": 12.172}, "sites": [["Lu", "24c", 0.125, 0, 0.25], ["Ga", "16a", 0, 0, 0], ["Ga", "24d", 0.375, 0, 0.25], ["O", "96h", 0.0266, 0.0569, 0.6505]], "relaxed_in": "r²SCAN", "starting_structure": "a calculated one from the Materials Project"}, "ground_state": {"method": "r²SCAN", "program": "dft", "energy_above_hull_meV_per_atom": 0, "magnetic_order": "none"}, "notes_on_the_results": {"notes": ["Of the sites that DFT relaxed, the cheapest is Ga2.", "Relaxing moves the nearest atoms: 4 O by between 0.66 Å inwards and 0.22 Å outwards. The only distance that shortens by 0.4 Å or more, to under 3.6 Å, is O–O, from 2.79 to 1.33 Å.", "The crystal's gap in r²SCAN is 4.05 eV, and the vacancy leaves 6.0 electrons in it, about 0.7 eV above the valence band (from 0.5 to 1.0 eV in this cell), and 1.0 empty states in it, about 2.2 eV above the valence band. Further filled levels lie up to about 0.3 eV above the valence band.", "A learned potential (PET-OMat) gave DFT its first guess. It also pushed the atoms around this vacancy to look for other minima, and the lowest that it reached in that way led DFT to the form that counts. Such a search can miss a still lower one. Two further starting structures for DFT, on one of the sites, had a new bond between two of the vacancy's anions. Those gave no clearly lower form. Also relaxed: Ga2 from a starting structure with bonded anions, 0.03 eV higher (its largest move is O's 1.19 Å, its shortest new contact is O–O at 1.33 Å and its highest filled level lies about 0.9 eV above the valence band); Ga2 from its first guess, 0.65 eV higher (its largest move is Lu's 0.10 Å). A further site was relaxed only with that potential, which puts Ga1 higher, though it can misrank them."]}, "run_times": {"this_property": ["The learned potential PET-OMat, relaxations of a supercell with a vacancy (79 atoms, 2 defect positions): 74 s on 16 vCPUs (AMD EPYC).", "r²SCAN relaxation in a fixed cell, 9 runs (2×2×2 k-mesh): from 22 s (79 atoms, 5 steps) to 1.9 min (79 atoms, spin-polarised, 7 steps) on 16 vCPUs (AMD EPYC), summing to 10 min.", "r²SCAN single point, 13 runs: from 17 s (80 atoms, 3×3×3 k-mesh) to 3.3 min (79 atoms, 3×3×3 k-mesh, spin-polarised) on 16 vCPUs (AMD EPYC), summing to 13 min.", "r²SCAN single point (80 atoms, 2×2×2 k-mesh): 28 s on 4 vCPUs (AMD EPYC).", "Together these used 6.4 vCPU-hours.", "Its runs, timed or not, include those on the perfect crystal, but not any shared ones behind its element's energy."]}}